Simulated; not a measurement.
{"formula": "Sc3IrO6", "space_group": "R-3", "property": "relaxed structure and formation energy", "method": {"name": "r²SCAN", "program": "dft", "known_error": "On oxides and halides in our tests, it missed measured formation enthalpies by 0.07 eV per atom and volumes by 1% on average. Its competing phases and elements may have used any of our builds. Put on one zero, their energies agreed within 0.13 meV per atom in nine of ten, but about one magnetic run in fifty ended in another state."}, "notes": ["A learned potential took the relaxation's first steps, and DFT finished it. No distortion of lower symmetry was looked for, except any that an order of spins or orbitals brings, so the crystal may be unstable against one.", "The values with spin–orbit coupling rest on a further run, with no atom moved. All the others leave it out.", "The hull is built from a list of measured and predicted phases of these elements, in the same method. Most of those were relaxed by a learned potential and then loosely by DFT, which in a few left the potential's cell as it was.", "In our tests the cohesive energies of 22 transition metals missed by 0.4 eV per atom on average, and a compound carries its elements' errors in proportion.", "A label such as Ir1 counts that element's sites, in the structure's order.", "The formation energy is relative to hcp Sc (ferromagnetic in r²SCAN, unlike the real metal; the moments lower that metal by about 40 meV per Sc atom), fcc Ir and O₂ molecules.", "Our list of phases has no other structure of this formula, so none was compared.", "In our tests on compounds of Rh, Ir, Pd, Pt or Au with oxygen or a halogen, the gap in r²SCAN was typically 30 to 50% narrower than HSE06's, which may itself be too wide.", "With spin–orbit coupling a gap in r²SCAN is usually too narrow, so it needn't be nearer the real one than the gap without."], "values": {"formation_energy_eV_per_atom": -3.033, "energy_above_hull_meV_per_atom": 74, "cohesive_energy_eV_per_atom": 6.66, "band_gap_eV": 2.51, "gap_is_direct": true, "least_direct_gap_eV": 2.51, "density_g_per_cm3": 5.99, "volume_Å3_per_atom": 11.72, "magnetic_order": "none", "formation_energy_with_spin_orbit_eV_per_atom": -3.039, "band_gap_with_spin_orbit_eV": 2.35, "least_direct_gap_with_spin_orbit_eV": 2.35, "dimensions_of_bonding": 3, "is_polar": false, "nearest_neighbours_Å": {"Ir–O": 2.05, "Sc–O": 2.06}, "neighbours": {"Sc": "6 O at 2.06 to 2.20 Å", "Ir1": "6 O at 2.05 Å [IrO₆ octahedron, angles 81 to 99°]", "Ir2": "6 O at 2.08 Å [IrO₆ octahedron, angles 82 to 98°]", "O1": "3 Sc (1 at 2.06, 1 at 2.15 and 1 at 2.20 Å) and 1 Ir at 2.08 Å", "O2": "1 Ir at 2.05 Å and 3 Sc (1 at 2.09 and 2 at 2.12 Å)"}, "shortest_distances_of_other_pairs_Å": {"Sc–Ir": 3.06, "Sc–Sc": 3.26}, "lowest_mixture_of_other_formulas": [{"formula": "Sc2O3", "space_group": "Ia-3", "share_of_atoms": 0.75, "formation_energy_eV_per_atom": -3.857, "structure_is_from": "the Materials Project"}, {"formula": "IrO2", "space_group": "P4_2/mnm", "share_of_atoms": 0.225, "formation_energy_eV_per_atom": -0.949, "structure_is_from": "the Materials Project"}, {"formula": "Ir", "share_of_atoms": 0.025}], "energy_above_that_mixture_meV_per_atom": 74}, "structure": {"cell": {"a": 8.851, "c": 10.367}, "sites": [["Sc", "18f", 0.0425, 0.2665, 0.2057], ["Ir", "3a", 0, 0, 0], ["Ir", "3b", 0, 0, 0.5], ["O", "18f", 0.0212, 0.2148, 0.4011], ["O", "18f", 0.0275, 0.1861, 0.8694]], "relaxed_in": "r²SCAN", "before_relaxation": {"source": "a calculated one from the Alexandria database", "space_group": "R-3", "cell": {"a": 8.929, "c": 10.446}, "sites": [["Sc", "18f", 0.0427, 0.2664, 0.2056], ["Ir", "3a", 0, 0, 0], ["Ir", "3b", 0, 0, 0.5], ["O", "18f", 0.0215, 0.2152, 0.4013], ["O", "18f", 0.0276, 0.186, 0.869]]}}, "notes_on_the_results": {"notes": ["Through its 6 O, Sc shares edges with 4 Sc and 2 Ir, and corners with 4 Sc (Sc–O–Sc 126 to 130°) and 2 Ir. Through its 6 O, each Ir shares edges with 6 Sc, and corners with 6 Sc.", "No moments survive from a start with parallel spins.", "The band gap is direct, at the zone-boundary point k = (0.5, 0.5, 0). Here k is in the reciprocal axes of the conventional cell."]}, "run_times": {"relaxation_and_ground_state": ["The learned potential PET-MAD, first guess at the structure, which DFT may not use (20 atoms): 14 s on 4 vCPUs (AMD EPYC).", "r²SCAN single point, 2 runs (20 atoms): 7 s (32 k-points) and 17 s (54 k-points, spin-polarised) on 4 vCPUs (AMD EPYC).", "r²SCAN single point (20 atoms, 196 k-points): 6 s on 16 vCPUs (AMD EPYC).", "r²SCAN relaxation (20 atoms, 54 k-points, 6 steps): 8 s on 16 vCPUs (AMD EPYC).", "r²SCAN single point with band energies, 2 runs (20 atoms, 54 k-points): 6 s (bands at 64 k-points) and 7 s (bands at 38 k-points) on 16 vCPUs (AMD EPYC).", "r²SCAN+SOC single point with band energies, 2 runs (20 atoms, 32 k-points): 11 s (bands at 9 k-points) and 11 s (with a search for the band edges over many further k-points) on 16 vCPUs (AMD EPYC).", "Together these used 16 vCPU-minutes."]}}